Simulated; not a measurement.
{"formula": "BaPtGe3", "space_group": "I4mm", "property": "phonon-limited electrical resistivity", "method": {"name": "Harmonic phonons and their coupling to the electrons by linear response in r²SCAN, without spin–orbit coupling, and then the Boltzmann equation, whose result our own script scales to the converged plasma energy", "program": "dft", "known_error": "In our tests it gave 0.35 to 1.6 times the measured resistivities of 37 compounds, and typically 0.85 times."}, "notes": ["The mesh of phonons stands for a supercell 13 Å wide. The electrons' smearing of 0.4 eV, with which the phonons were calculated, can hide a weak charge-density wave. For the sums over the Fermi surface, the phonons and their coupling were interpolated onto a much denser mesh.", "The resistivity that is given without an axis is the inverse of the conductivity's mean over directions, the mean free path is a mean too, and the plasma energy a root mean square.", "Spin–orbit coupling is left out, which may matter with Pt.", "In our tests on 20 superconductors, λ in r²SCAN was typically 1.5 times the value inferred from experiment."], "structure": {"cell": {"a": 4.588, "c": 10.292}, "sites": [["Ba", "2a", 0, 0, 0], ["Pt", "2a", 0, 0, 0.3507], ["Ge", "2a", 0, 0, 0.5993], ["Ge", "4b", 0, 0.5, 0.2453]], "relaxed_in": "r²SCAN", "starting_structure": "a measured one from the Crystallography Open Database"}, "values": {"resistivity_300K_microohm_cm": 21, "resistivity_by_axis_300K_microohm_cm": {"a": 19, "c": 28}, "resistivity_rise_300K_percent_per_K": 0.36, "resistivity_77K_microohm_cm": 3.6, "resistivity_of_8nm_wire_along_best_of_three_axes_300K_microohm_cm": 38, "current_weighted_mean_free_path_300K_nm": 9.2, "drude_lifetime_300K_fs": 11, "electronic_thermal_conductivity_by_wiedemann_franz_300K_W_per_m_K": 35, "plasma_energy_eV": 4.7, "plasma_energy_by_axis_eV": {"a": 5.0, "c": 4.0}, "root_mean_square_fermi_speed_1e6_m_per_s": 0.78, "states_of_both_spins_at_fermi_level_per_eV_per_atom": 0.3, "electron_phonon_coupling_lambda": 0.4, "transport_electron_phonon_coupling": 0.39, "phonon_energy_below_which_half_of_the_transport_coupling_lies_meV": 16, "phonon_energy_below_which_half_of_the_resistivity_at_77K_lies_meV": 13}, "ground_state": {"method": "r²SCAN", "program": "dft", "energy_above_hull_meV_per_atom": 0, "magnetic_order": "none"}, "notes_on_the_results": {"notes": ["In μΩ cm, the resistivity is 1207 times the transport coupling, λ_tr, over the square of the plasma energy in eV, times 0.97 for how fully 300 K excites the phonons, and times 1.00 for the rest: the current favours the states that scatter least, and the bands change within kT of the Fermi level. The rise with temperature and the value at 77 K are by Ziman's formula, which at 77 K lay 10 to 80% above the full Boltzmann equation in our tests.", "The wire is a square one along a, the best of three directions at right angles, whose walls scatter every electron diffusely. Wires in other directions may differ: in our two tests on cubic metals, they gave up to 7% more in NiAl, and about twice as much in ReO₃.", "The mean free path isn't scaled to the converged plasma energy, and its convergence with the mesh for the Fermi surface wasn't checked. With an eighth of the points on the mesh for the Fermi surface, the resistivity comes out 3% higher, and changes by up to 4% along single directions, and the wire's differs by 2%. The full mesh's density of states is within 3% of the converged one. The phonons' own mesh wasn't refined. At q = (0.5, 0, 0.5) in the reciprocal axes of the cell that is given, where a distortion would double the primitive cell, the phonons are merely interpolated, so an instability there could be missed."]}, "run_times": {"this_property": ["r²SCAN single point, 2 runs (5 atoms): 4 s (75 k-points) and 21 s (864 k-points) on 4 vCPUs (Intel Xeon Platinum 8488C).", "r²SCAN relaxation (5 atoms, 400 k-points, 2 steps): 7 s on 4 vCPUs (Intel Xeon 6975P-C).", "r²SCAN DFPT electron–phonon coupling with its ground state, Boltzmann resistivity and Eliashberg equations (5 atoms, 432 k-points, 16-point q-mesh, 8,192-point fine k- and q-mesh): 42 min on 60 vCPUs (Intel Xeon).", "Together these used 42 vCPU-hours."]}}